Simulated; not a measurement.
{"material": "amorphous SiO₂/largely crystalline HfO₂ with an oxide layer of 50% Dy and 50% W", "family": "dipole layers between amorphous silica and largely crystalline hafnia", "design": {"dopant": "Dy", "codopant": "W", "share": 50}, "added_cations_1e14_per_cm2": {"Dy": 3.63, "W": 3.63}, "method": "Learned potentials made this structure. NEP89 quenched the two films, and PET-MAD relaxed them, and then, with every mass set to 25 u, melted the middle of the stack at 5000 K, held it at 3200 K for 4.5 ps, cooled it to 1400 K in 9 ps and then to 100 K, and relaxed it. r²SCAN in our DFT code at 500 eV (PAW, Γ point, dipole correction) then relaxed it for up to 12 steps, towards 0.12 eV/Å. Atoms tagged 0 stayed where the potentials put them, and those tagged 2 moved as one body. The undoped stacks' and crystalline oxides' values were calculated beforehand in our DFT code, with the same PAW files. A threshold shift is the vacuum step of a blank, which is the same stack with a layer of HfO₂, less this stack's. The learned potential is poor for open 4f shells, so it melted Y in place of Dy, and only the DFT relaxation tells the two apart. There Dy is trivalent, with its 4f electrons held in the core, so their levels are left out of the gap.", "check_against_measurements": "This method missed its check: for six elements, differences between mean shifts were 0.32 V off, where 0.25 was allowed and predicting no change gives 0.44. That supports a large change's direction, and not its size. The other quantities are unchecked. Measured with Dy alone, in other stacks: about −0.25 V from a 1 nm cap, of which an unknown share reached the interface (Van Elshocht et al., Journal of Vacuum Science and Technology B 27, 209, 2009). No measured shift was compared for W.", "limits": "There is no silicon channel, gate metal or fixed charge, and the layer was put at the interface by hand. The potentials have no explicit long-range electrostatics. PET-MAD's energies favour large dipoles more than r²SCAN's do, so it probably exaggerates differences between layers. The slab's free faces can set its gap. The melt's height is fixed by an assumed volume for each oxide, which the added thickness mostly repeats.", "note": "This is one small glass. Its step scatters from glass to glass by 0.6 to 1.2 V, depending on the layer, so only the mean of many is a prediction. A state's shares are as our DFT code divides it among the atoms, and another division would give other shares.", "caution": "Some of these results are doubtful; see the notes after them.", "zero_of_the_shifts": "The blank only adds HfO₂ to HfO₂, which should shift nothing, yet its vacuum step lies 0.26 ± 0.05 V from that of the stack with no layer, for an unknown cause. So the zero of these shifts is unsure by about that much, and those from the blank were mostly more negative than the measured ones.", "threshold_shift_of_all_cells_V": {"mean": -0.297, "standard_error": 0.073, "cells": 128, "mean_from_the_stack_with_no_layer": -0.032}, "r2SCAN": {"vacuum_step_hafnia_less_silica_eV": -0.718, "slab_gap_eV": 2.724, "highest_filled_state_shares": {"Si": 0.0, "O": 0.95, "Hf": 0.04, "Dy": 0.01, "W": 0.0}, "lowest_empty_state_shares": {"Si": 0.01, "O": 0.39, "Hf": 0.03, "Dy": 0.01, "W": 0.57}, "threshold_shift_V": -0.808, "largest_force_left_eV_per_angstrom": 0.081, "dopants": {"Dy": {"effective_coordination_number": 5.75, "oxygen_bond_angstrom": 2.288, "share_of_its_oxygens_on_Si": 0.39, "share_of_its_oxygens_on_Hf": 0.48}, "W": {"effective_coordination_number": 4.05, "oxygen_bond_angstrom": 1.808, "share_of_its_oxygens_on_Si": 0.29, "share_of_its_oxygens_on_Hf": 0.29}}, "Si_O_Si_bridges": 42, "oxygens_on_one_Si": 12, "O_O_bonds": 0}, "structure_from_the_learned_potentials": {"cell_angstrom": [10.5, 10.5, 30.0], "elements": "Si Si O O Si O Si O Si Si O O O O O O Si O O Si O O Si O O O O O Si O O O O Si O O Si Si O O Si O Si Si O O Si Si O O O O O O Si O O O O O O O Si O O Si O Si Si O O Si O O O Hf Hf O Hf Hf O Hf Hf O O O O O O Hf O O O O O O O O O Hf Hf O O O Hf Hf O O O Hf O O O O Hf O Hf O O Hf Hf O Hf Hf Hf Hf O O O O O Hf O Hf O O O O O Hf O O O Hf Dy Dy O O O O O O O Dy O O O Dy O W W W W O O O O O O O", "tags": "10101111000111100010000110110000000110011110001110101001110001100001000111221222111212212211122122212112111212222121112212112121112222112121112211111111111111111111111111", "positions_angstrom": [[1.021, 2.998, 12.12], [3.743, 7.962, 6.247], [0.334, 9.196, 13.399], [6.683, 7.696, 8.142], [9.548, 8.671, 12.57], [1.225, 7.761, 9.618], [6.928, 1.961, 14.878], [2.745, 5.672, 9.382], [7.82, 4.75, 7.3], [2.595, 2.684, 7.576], [5.491, 1.182, 6.413], [3.836, 3.471, 15.263], [1.98, 7.016, 13.748], [6.268, 3.437, 14.653], [5.883, 9.608, 10.311], [7.615, 5.301, 8.818], [2.109, 6.927, 8.556], [10.08, 1.79, 8.412], [6.281, 6.954, 10.536], [6.416, 6.373, 9.026], [4.412, 10.348, 8.375], [3.906, 3.559, 7.895], [4.159, 0.345, 6.839], [6.495, 1.326, 16.318], [5.999, 8.744, 12.669], [9.396, 4.462, 7.136], [4.876, 2.685, 12.736], [4.414, 1.257, 10.628], [6.806, 7.455, 6.53], [1.114, 6.364, 7.424], [6.284, 1.548, 8.91], [2.072, 2.208, 9.012], [2.573, 7.153, 5.394], [4.028, 4.717, 9.016], [5.128, 5.672, 8.363], [6.473, 0.851, 13.715], [10.449, 8.785, 9.519], [6.64, 1.864, 7.344], [7.368, 5.939, 6.274], [2.511, 2.354, 11.967], [9.024, 6.458, 14.521], [1.173, 4.563, 11.909], [6.849, 9.802, 13.551], [9.496, 8.738, 6.602], [3.752, 9.564, 5.947], [1.523, 3.654, 6.903], [4.837, 3.782, 13.936], [0.678, 1.445, 9.538], [4.202, 3.972, 10.477], [0.493, 5.216, 5.207], [7.879, 6.632, 15.607], [6.892, 3.44, 7.067], [10.339, 7.132, 15.337], [9.544, 8.254, 8.163], [1.056, 6.641, 5.832], [9.628, 8.666, 10.936], [0.619, 10.289, 9.509], [0.236, 2.077, 10.961], [3.296, 7.754, 7.811], [2.926, 1.389, 6.686], [8.011, 1.134, 6.947], [8.44, 9.813, 13.144], [3.99, 2.585, 11.409], [10.473, 7.84, 5.65], [5.292, 7.533, 5.914], [9.605, 1.288, 6.918], [10.063, 10.273, 6.537], [5.298, 0.425, 9.588], [0.107, 3.94, 6.199], [7.954, 8.522, 6.06], [10.096, 2.412, 5.81], [5.449, 8.259, 11.159], [5.14, 3.335, 18.104], [0.762, 9.276, 21.202], [1.97, 4.056, 22.976], [8.69, 0.554, 24.358], [8.364, 0.371, 20.848], [4.689, 7.56, 22.783], [3.443, 0.557, 24.368], [6.104, 2.306, 23.257], [5.939, 5.914, 21.179], [3.465, 8.949, 18.777], [5.936, 4.337, 19.762], [9.941, 4.059, 22.772], [3.144, 1.923, 20.01], [9.94, 0.558, 22.776], [4.739, 2.31, 24.734], [8.716, 8.814, 20.683], [4.689, 0.56, 22.78], [0.857, 5.807, 23.258], [9.135, 4.187, 16.755], [6.436, 5.964, 18.713], [5.033, 10.434, 18.757], [9.938, 7.558, 22.773], [1.97, 7.559, 22.978], [9.324, 4.902, 14.174], [9.988, 2.309, 24.732], [7.548, 9.308, 24.782], [7.547, 5.802, 24.787], [6.986, 7.658, 20.167], [6.104, 9.307, 23.26], [1.011, 2.33, 21.193], [7.838, 3.87, 19.295], [2.297, 2.307, 24.793], [6.762, 10.21, 17.578], [1.552, 0.473, 20.413], [3.662, 4.883, 20.203], [2.298, 9.307, 24.792], [4.877, 7.819, 19.803], [3.442, 7.557, 24.37], [7.219, 0.556, 22.966], [4.689, 4.064, 22.782], [1.969, 0.557, 22.98], [6.337, 9.656, 21.118], [0.856, 2.306, 23.261], [5.86, 2.434, 21.052], [10.419, 9.633, 17.806], [7.341, 8.393, 18.333], [9.988, 9.303, 24.732], [8.693, 7.553, 24.359], [2.029, 3.66, 19.977], [7.546, 2.304, 24.781], [4.879, 0.744, 20.559], [3.749, 6.74, 20.941], [0.856, 9.306, 23.261], [10.388, 7.516, 20.499], [7.22, 4.057, 22.967], [8.697, 6.239, 20.288], [0.064, 3.711, 19.24], [3.305, 9.071, 14.62], [7.216, 7.555, 22.974], [3.442, 4.056, 24.369], [9.988, 5.804, 24.729], [8.692, 4.054, 24.357], [0.705, 5.627, 21.1], [1.798, 10.093, 18.53], [4.739, 5.808, 24.744], [2.378, 3.608, 17.936], [2.296, 5.807, 24.789], [9.347, 4.184, 20.72], [3.312, 9.904, 20.633], [7.466, 0.818, 19.105], [4.741, 9.309, 24.738], [6.102, 5.804, 23.265], [9.065, 2.283, 18.105], [2.858, 5.988, 12.023], [0.739, 9.686, 15.913], [0.377, 2.548, 13.597], [8.52, 2.118, 14.765], [3.516, 1.24, 16.938], [4.343, 5.113, 13.246], [10.157, 7.79, 18.48], [4.818, 6.692, 15.235], [10.093, 0.59, 14.602], [10.11, 0.517, 19.399], [1.142, 4.542, 15.562], [2.324, 7.508, 19.803], [8.284, 6.166, 17.652], [8.768, 2.289, 21.07], [10.217, 3.658, 15.32], [4.797, 8.379, 15.331], [3.755, 2.922, 17.016], [1.437, 8.034, 15.095], [6.507, 9.185, 15.066], [0.092, 2.062, 16.286], [3.946, 7.777, 11.276], [2.277, 7.604, 16.566], [4.77, 8.759, 17.076], [8.952, 7.268, 13.105], [8.81, 10.472, 16.948]]}, "structure_after_r2SCAN": {"cell_angstrom": [10.5, 10.5, 30.0], "elements": "Si Si O O Si O Si O Si Si O O O O O O Si O O Si O O Si O O O O O Si O O O O Si O O Si Si O O Si O Si Si O O Si Si O O O O O O Si O O O O O O O Si O O Si O Si Si O O Si O O O Hf Hf O Hf Hf O Hf Hf O O O O O O Hf O O O O O O O O O Hf Hf O O O Hf Hf O O O Hf O O O O Hf O Hf O O Hf Hf O Hf Hf Hf Hf O O O O O Hf O Hf O O O O O Hf O O O Hf Dy Dy O O O O O O O Dy O O O Dy O W W W W O O O O O O O", "tags": "10101111000111100010000110110000000110011110001110101001110001100001000111221222111212212211122122212112111212222121112212112121112222112121112211111111111111111111111111", "positions_angstrom": [[1.099, 2.981, 11.984], [3.743, 7.962, 6.247], [0.448, 9.191, 13.174], [6.683, 7.696, 8.142], [9.626, 8.704, 12.404], [1.242, 7.769, 9.609], [7.107, 2.137, 14.55], [2.756, 5.678, 9.373], [7.82, 4.75, 7.3], [2.595, 2.684, 7.576], [5.491, 1.182, 6.413], [4.08, 3.889, 15.025], [2.043, 6.943, 13.579], [6.518, 3.633, 14.283], [5.984, 9.609, 10.292], [7.615, 5.301, 8.818], [2.109, 6.927, 8.556], [10.08, 1.79, 8.412], [6.292, 6.967, 10.536], [6.416, 6.373, 9.026], [4.412, 10.348, 8.375], [3.906, 3.559, 7.895], [4.159, 0.345, 6.839], [6.659, 1.533, 15.982], [5.975, 8.818, 12.694], [9.396, 4.462, 7.136], [4.825, 2.744, 12.705], [4.491, 1.204, 10.655], [6.806, 7.455, 6.53], [1.114, 6.364, 7.424], [6.284, 1.548, 8.91], [2.072, 2.208, 9.012], [2.573, 7.153, 5.394], [4.028, 4.717, 9.016], [5.128, 5.672, 8.363], [6.621, 1.009, 13.393], [10.488, 8.806, 9.448], [6.64, 1.864, 7.344], [7.368, 5.939, 6.274], [2.52, 2.217, 11.813], [9.154, 6.469, 14.272], [1.328, 4.523, 11.722], [6.989, 9.959, 13.389], [9.496, 8.738, 6.602], [3.752, 9.564, 5.947], [1.523, 3.654, 6.903], [5.058, 4.011, 13.684], [0.693, 1.427, 9.508], [4.209, 3.933, 10.433], [0.493, 5.216, 5.207], [7.95, 6.606, 15.284], [6.892, 3.44, 7.067], [10.416, 7.212, 15.128], [9.544, 8.254, 8.163], [1.056, 6.641, 5.832], [9.603, 8.737, 10.789], [0.699, 10.283, 9.415], [0.213, 2.06, 10.91], [3.296, 7.754, 7.811], [2.926, 1.389, 6.686], [8.011, 1.134, 6.947], [8.539, 9.869, 12.927], [4.008, 2.549, 11.36], [10.473, 7.84, 5.65], [5.292, 7.533, 5.914], [9.605, 1.288, 6.918], [10.063, 10.273, 6.537], [5.332, 0.404, 9.576], [0.107, 3.94, 6.199], [7.954, 8.522, 6.06], [10.096, 2.412, 5.81], [5.473, 8.283, 11.122], [5.293, 3.367, 17.761], [0.928, 9.396, 20.728], [2.135, 4.176, 22.493], [8.854, 0.675, 23.875], [8.484, 0.47, 20.392], [4.853, 7.681, 22.3], [3.608, 0.677, 23.884], [6.269, 2.427, 22.774], [6.099, 6.066, 20.724], [3.581, 9.036, 18.241], [6.042, 4.474, 19.353], [10.105, 4.179, 22.289], [3.308, 2.057, 19.571], [10.104, 0.678, 22.293], [4.904, 2.431, 24.251], [8.878, 8.949, 20.222], [4.854, 0.681, 22.297], [1.021, 5.927, 22.775], [9.226, 4.255, 16.428], [6.495, 6.07, 18.265], [5.144, 10.542, 18.233], [10.102, 7.678, 22.29], [2.134, 7.679, 22.494], [9.558, 4.956, 13.874], [10.152, 2.43, 24.249], [7.712, 9.428, 24.298], [7.711, 5.923, 24.304], [7.114, 7.803, 19.723], [6.268, 9.427, 22.777], [1.162, 2.446, 20.725], [7.968, 4.08, 18.863], [2.461, 2.428, 24.31], [6.871, 10.266, 17.074], [1.726, 0.589, 19.936], [3.81, 5.042, 19.772], [2.462, 9.428, 24.309], [4.998, 7.946, 19.303], [3.606, 7.678, 23.886], [7.383, 0.677, 22.483], [4.854, 4.185, 22.299], [2.134, 0.678, 22.496], [6.475, 9.749, 20.642], [1.021, 2.427, 22.778], [6.051, 2.514, 20.595], [10.512, 9.75, 17.434], [7.483, 8.493, 17.893], [10.153, 9.424, 24.249], [8.857, 7.674, 23.876], [2.152, 3.83, 19.585], [7.71, 2.425, 24.298], [5.008, 0.867, 20.038], [3.878, 6.91, 20.471], [1.02, 9.427, 22.778], [10.563, 7.639, 20.039], [7.384, 4.177, 22.484], [8.841, 6.386, 19.835], [0.202, 3.888, 18.814], [3.379, 9.055, 14.242], [7.38, 7.675, 22.491], [3.606, 4.177, 23.885], [10.152, 5.925, 24.246], [8.857, 4.175, 23.874], [0.885, 5.728, 20.632], [1.937, 10.217, 18.072], [4.903, 5.928, 24.261], [2.52, 3.76, 17.58], [2.46, 5.928, 24.305], [9.483, 4.337, 20.273], [3.471, 10.013, 20.139], [7.611, 0.854, 18.633], [4.905, 9.43, 24.255], [6.266, 5.925, 22.782], [9.147, 2.39, 17.819], [2.942, 6.009, 11.878], [0.943, 9.764, 15.602], [0.539, 2.576, 13.471], [8.693, 2.234, 14.425], [3.62, 1.428, 16.379], [4.669, 5.293, 12.852], [10.3, 7.897, 18.053], [4.95, 6.766, 14.852], [10.194, 0.634, 14.402], [10.244, 0.624, 18.97], [1.298, 4.603, 15.368], [2.435, 7.633, 19.349], [8.41, 6.194, 17.346], [8.942, 2.406, 20.467], [10.38, 3.71, 15.086], [4.964, 8.448, 14.804], [3.894, 3.086, 16.66], [1.546, 8.072, 14.862], [6.724, 9.397, 14.908], [0.208, 2.117, 16.069], [3.954, 7.883, 11.19], [2.404, 7.725, 16.353], [4.882, 8.855, 16.547], [9.031, 7.295, 12.873], [8.963, 10.512, 16.409]]}, "notes_on_the_results": {"known_limit": "Where our DFT code holds a lanthanide's 4f shell in the core, it uses pslibrary's PAW files with an added f projector. That projector was set by agreement with VASP, so a repeat in VASP isn't wholly independent. "}, "run_times": ["melt and quench of 2 cells with the learned potential PET-MAD, 64 runs (170 atoms): 2,054 to 5,430 s each on 4 vCPUs (AMD EPYC, Intel Xeon).", "r²SCAN relaxation in our DFT code, 128 runs (170 atoms): 115 to 960 s each on 16 vCPUs (AMD EPYC, Intel Xeon).", "HSE06 single point in our DFT code, 4 runs (170 atoms): 704 to 1,156 s each on 16 vCPUs (AMD EPYC, Intel Xeon)."]}